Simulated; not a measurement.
{"formula": "AgIrF6", "space_group": "C2/m", "property": "electric field gradients and quadrupole couplings", "method": {"name": "r²SCAN", "program": "dft", "known_error": "These runs use the DFT code's usual PAW data, as the ground state did."}, "notes": ["The gradients are for atoms at rest. Vzz is the tensor's principal value of largest size. A coupling is the size of eQVzz/h, for the isotope's tabulated quadrupole moment Q (Stone, IAEA, INDC(NDS)-0833, 2021). A site's number counts its element's sites in the structure's order.", "Spin–orbit coupling is left out, which can move the gradients at and beside Ir. In our tests it moved some heavy elements' by next to nothing, and Bi's in Bi₂Se₃ by over half.", "The gradients are those of the magnetic state, whose order, uneven filling of the orbitals or slight distortion can give a site a gradient or an asymmetry that the structure's symmetry forbids. Where it makes a site's atoms differ, the largest is given. An NQR line leaves out the hyperfine field of that order, which would split it.", "The gradient at Ir depends on how its open d shell is filled, which spin–orbit coupling, left out here, can change. In our tests on four salts of Fe with nearly degenerate d orbitals, the splittings were mostly 1.6 to 3 times too large.", "The remaining notes are on the crystal's structure and ground state.", "The magnetic orders were compared without spin–orbit coupling, which is strong on Ir, and can change which is lowest.", "r²SCAN can choose the wrong magnetic order, or give one to a crystal that really has none."], "caution": "The crystal's structure or ground state is in some doubt; see the notes after the results.", "structure": {"cell": {"a": 8.122, "b": 6.071, "c": 5.397, "beta": 115.39}, "sites": [["Ag", "2a", 0, 0, 0], ["Ir", "2d", 0, 0.5, 0.5], ["F", "4i", 0.2642, 0, 0.4788], ["F", "8j", 0.0803, 0.2794, 0.7806]], "relaxed_in": "r²SCAN", "starting_structure": "a calculated one from the Alexandria database"}, "values": {"sites": {"Ag": {"Vzz_1e21_V_per_m2": 5.34, "asymmetry": 0.11}, "Ir": {"Vzz_1e21_V_per_m2": 35.6, "asymmetry": 0.35, "Vzz_axis": "at 14° to its shortest bond (to F)", "isotope": "191Ir", "quadrupole_coupling_size_MHz": 703, "highest_NQR_line_MHz": 359}, "F1": {"Vzz_1e21_V_per_m2": 15.0, "asymmetry": 0.13}, "F2": {"Vzz_1e21_V_per_m2": 19.0, "asymmetry": 0.5}}}, "ground_state": {"method": "r²SCAN", "program": "dft", "energy_above_hull_meV_per_atom": 12, "magnetic_order": "antiferromagnetic"}, "notes_on_the_results": {"notes": ["By Löwdin's projections in the DFT code, Ir's d orbitals hold 6.44 electrons, and dxy + dx²−y² − (dxz + dyz)/2 − dz² is +0.55, with z along the axis of Vzz. These counts move charge from anions to cations, so they compare only between sites with like neighbours, and to about 0.03 electron. A positive imbalance makes Vzz more positive, but uneven p orbitals, which aren't counted, often outweigh it.", "The gradient at Ir is less sure than the known error says.", "The remaining notes are on the crystal's structure and ground state.", "The crystal lies 12 meV per atom above another structure of this formula, one from OQMD in space group R-3.", "Without a U, the gap in r²SCAN of a compound with moments on an open d shell can be several times too narrow."]}, "run_times": {"this_property": ["r²SCAN single point with electric field gradients (16 atoms, 144 k-points, spin-polarised): 70 s on 4 vCPUs (Intel Xeon).", "r²SCAN single point (16 atoms, 144 k-points, spin-polarised): 30 s on 16 vCPUs (AMD EPYC).", "Together these used 13 vCPU-minutes."]}}